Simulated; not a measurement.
{"material": "amorphous Ge₈S₅₀Te₄₂", "nominal_atomic_percent": {"Ge": 8.0, "S": 50.0, "Te": 42.0}, "how_its_cells_were_made": "A learned potential (a NEP) cooled 6 melts of about 100 atoms (starting temperature 1200 K) at 0.7 K/ps, under 0.3 GPa, and another, PET-MAD, annealed them. VASP, in r²SCAN+rVV10 without spin, then relaxed each glass's atoms and volume at 0 K. The melts were cooled under a load, which was chosen to bring six trial glasses near their measured densities. So fast a quench leaves more disorder than a real glass has, and the composition may really crystallise or unmix.", "cell": "Number 5 of 5. One cell's values scatter about the glass's.", "atoms_in_the_cell": {"Ge": 8, "S": 50, "Te": 42}, "structure": {"method": "A learned potential's quench, last relaxed in r²SCAN+rVV10 by our DFT code.", "cubic_cell_side_angstrom": 14.491, "positions_angstrom": {"Ge": [[1.97, 13.74, 4.59], [11.81, 5.45, 1.84], [0.71, 3.51, 10.54], [0.57, 6.25, 4.93], [9.86, 3.6, 14.19], [0.78, 6.07, 1.97], [1.39, 0.71, 11.41], [11.17, 2.01, 1.67]], "S": [[5.16, 5.44, 2.88], [3.47, 12.98, 6.08], [8.38, 5.53, 3.38], [8.97, 2.29, 1.29], [12.58, 13.46, 12.03], [5.3, 2.4, 0.09], [1.8, 9.73, 10.42], [6.63, 6.44, 11.27], [8.35, 7.49, 3.84], [11.84, 2.52, 14.08], [3.14, 5.88, 10.32], [7.7, 12.58, 3.48], [10.76, 5.53, 9.06], [13.94, 1.73, 11.04], [1.64, 13.55, 9.94], [4.69, 10.7, 4.21], [2.42, 12.89, 2.51], [2.48, 6.17, 0.54], [14.17, 1.04, 7.37], [8.53, 3.83, 12.48], [6.28, 11.89, 12.45], [14.41, 4.96, 12.03], [5.25, 13.86, 9.45], [11.5, 11.01, 8.66], [2.69, 2.49, 10.91], [13.26, 6.04, 6.15], [0.21, 4.39, 8.6], [3.67, 10.21, 13.66], [11.33, 13.55, 13.63], [0.21, 12.61, 5.43], [2.35, 6.5, 6.24], [11.88, 3.59, 3.09], [13.52, 10.74, 8.82], [1.97, 1.37, 4.33], [1.52, 14.37, 13.48], [5.3, 0.9, 13.2], [13.62, 5.7, 0.55], [5.1, 8.76, 6.86], [0.56, 7.84, 3.32], [0.98, 4.52, 3.58], [6.96, 5.18, 1.91], [11.41, 14.48, 2.5], [4.29, 8.74, 12.39], [10.17, 5.72, 0.34], [8.3, 8.59, 13.56], [6.0, 9.46, 3.29], [11.68, 7.06, 3.37], [5.76, 7.26, 8.13], [6.87, 1.95, 10.2], [10.41, 1.63, 10.8]], "Te": [[10.12, 8.59, 2.37], [5.99, 13.26, 14.45], [1.51, 7.85, 8.11], [13.79, 13.84, 2.12], [1.81, 11.51, 7.08], [6.88, 1.86, 3.97], [9.02, 14.2, 7.04], [5.38, 3.51, 7.68], [13.39, 11.2, 2.81], [8.43, 12.62, 11.39], [4.67, 4.86, 11.74], [0.88, 7.12, 11.32], [3.75, 12.65, 10.87], [7.4, 10.94, 1.78], [12.72, 8.4, 11.61], [6.11, 1.12, 6.54], [1.27, 9.93, 14.31], [0.19, 10.77, 11.82], [4.34, 10.37, 8.61], [5.95, 7.15, 13.43], [11.58, 12.76, 6.8], [4.08, 7.39, 1.91], [3.52, 1.9, 1.86], [7.71, 6.38, 6.98], [1.27, 1.93, 0.26], [9.06, 8.4, 11.34], [7.82, 4.07, 8.91], [6.59, 12.12, 8.29], [11.09, 13.93, 10.12], [1.19, 2.86, 6.99], [2.48, 10.56, 3.13], [8.26, 1.3, 11.99], [12.51, 9.98, 0.46], [9.78, 8.07, 7.78], [13.35, 8.27, 7.33], [5.68, 14.06, 3.13], [8.48, 10.13, 6.28], [10.12, 11.46, 13.56], [12.62, 1.14, 5.5], [10.71, 10.87, 4.77], [10.39, 2.16, 6.73], [10.9, 6.12, 11.3]]}}, "density": {"method": "The volume that VASP's r²SCAN+rVV10 gave after the learned potential's quench.", "known_error": "It was about 4% under the measured density in 32 chalcogenide glasses and films.", "g_per_cm3": 4.12}, "thermal_conductivity": {"method": "Calculated by the harmonic theory of Allen and Feldman, in r²SCAN+rVV10 without spin, by our plane-wave PAW DFT code. That relaxed the cell's atoms again at its volume, to 0.003 eV/Å, and found its force constants by perturbation theory, at 300 eV and Γ. They were interpolated to 4×4×4 wavevectors. The long-ranged forces of the Born charges are left out in this cell, where the filled and empty levels at that k-point, which may be a defect's, lie within 0.5 eV, and the levels there are smeared by 0.05 eV. A mode's diffusivity sums its couplings to the others by the heat flux, and we gave that sum's delta function a Gaussian's standard deviation of 0.41 meV, which is four spacings of the lower half of the modes. The modes have Bose–Einstein statistics, and the structure is frozen at every temperature. Anharmonicity, the long free paths of sound waves, any electrons' heat and a film's interfaces are left out.", "known_error": "It usually reads low, and it failed its check on changes. For about 35 chalcogenide glasses and films at room temperature, it gave a median of about 0.75 of the measured value, and 0.6 to 1.15 for eight in ten. Most bulk selenides read about 0.7, as did Ge₂Sb₂Te₅, the best-measured film, while one laboratory's films and two Te-rich glasses mostly read high. It followed the changes among bulk Ge–Ga–Se glasses, but among like tellurides it did worse than assuming none. Other temperatures are unchecked, and many such glasses soften or crystallise below 600 K.", "cautions": ["Some of these results are doubtful; see the notes after them."], "at_300_k_w_per_m_k": 0.148, "along_x_y_and_z_at_300_k_w_per_m_k": [0.159, 0.151, 0.134], "by_temperature_w_per_m_k": {"100 K": 0.136, "150 K": 0.143, "200 K": 0.146, "250 K": 0.147, "300 K": 0.148, "400 K": 0.149, "500 K": 0.149, "600 K": 0.149}, "notes_on_the_results": {"cautions": ["In this cell, some interpolated modes away from Γ are imaginary, and are left out."]}}, "notes_on_the_results": {"remarks": ["One melt gave no relaxation. The relaxation stalled."]}, "run_times": ["r²SCAN+rVV10 relaxation, perturbation theory and Allen–Feldman sums in our DFT code (100 atoms): 812 s on 16 vCPUs (AMD EPYC)."]}